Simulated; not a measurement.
{"case": "P in place of Ge at the interface of GaAs on Ge(001)", "method": "The results below are calculated by density functional theory, and not measured. Each follows the name of its functional. The learned potential PET-MAD relaxed 133 starting structures. From its lowest and displacements of the best, r²SCAN in our DFT code (PAW, 500 eV, Gaussian smearing of 0.1 eV) relaxed 13 to 0.02 eV/Å on a shifted 3×3 k-mesh, and gave the listed sites' values on 7×7. The cell keeps the clean superlattice's size. HSE06, also in our DFT code, ran on the whole cell at r²SCAN's structures. Its value is its difference from r²SCAN on 2×2, added to r²SCAN's. Taking that on 2×2 with another shift instead moves the energies and shifts that are given by up to 0.01 eV. Band edges are the bulk crystal's in the same functional, placed in the cell by the potential at its atoms. For the lower density, only each region's lowest site, and any undistorted rival of a distorted one, were relaxed again by r²SCAN in a wider cell, with spin where they had it and values on 4×4. The meshes leave a change of under about 0.03 eV between the densities unresolved. A site has spin only where a moment is given. Nothing has spin–orbit coupling.", "check_against_measurements": "Eight partition energies, of B, P and As between Si or Ge and SiGe and of Be and Zn at junctions on GaAs and InP, were compared with values worked out from measured concentrations, after scaling to the measured alloy where that differed. r²SCAN had the preferred side right in all eight and missed them by 0.05 eV (root mean square), and HSE06 by 0.07 eV, against 0.12 eV for guessing no preference. Arsenic was tested only against Ge, and the values on Si are means over two ordered alloys, of which that with 25% Ge gave P no preference. No measurement tested the segregation energies to the interface itself, the shifts, the offsets, any interstitial, any other dopant or host, or any other sort of junction.", "numerical_checks": "In 13 cases at such junctions, r²SCAN single points in VASP came within 0.02 eV of our DFT code's for one segregation energy each and any shift, and a finer k-mesh moved those by up to 0.02 eV. A longer search found no lower site for that energy. In eight more, with Li, Na, Cu, Br, Tl, Pb, Sc and Cd, r²SCAN in VASP came within 0.03 eV.", "limits": "This is one ordered interface at 0 K, with one dopant atom in each cell. It has no steps, dislocations, vacancies, clusters or second phases, which can dominate a real sample, and nothing tests whether so much of the dopant would dissolve.", "interface": "Calculated figures here are r²SCAN's, unless another method is named. The cell is a coherent (001) superlattice of 28 Å of Ge and 28 Å of GaAs, in the diamond and zinc-blende structures, at r²SCAN's lattice constant of Ge (a = 5.676 Å). The GaAs is stretched by 0.2% in the plane. Each interface has one plane of Ge and Ga in a chequered pattern, between a plane of Ge and one of As, which keeps it neutral. In r²SCAN the clean cell has a gap of only 0.23 eV on a k-mesh through Γ, so a small shift of the bands can move charge between the layers. The atoms and the period were relaxed in r²SCAN from the ideal lattice's sites. No other arrangement was tried, and there are no dislocations.", "definitions": "The segregation energy is that of the cell with P on the lowest site found at the interface, less that with it on the lowest found in one side's interior, both in place of Ge. It is negative where the dopant prefers the interface, which reaches from about 3.5 Å under the boundary to 3.6 Å over it. The boundary is the height at which Ge, below, meets GaAs. The energies in sites count from that lowest site at the interface. Every cell is neutral and has one dopant, so in an interior too the dopants form a sheet. Its carriers can pass to the other side, 1 to 2 nm away, so that reference isn't a bulk crystal's at a set Fermi level. The shift is the rise that the dopant gives to the bands of GaAs against those of Ge, from the electrostatic potential at each side's deep atoms, followed along its slope to the boundary. Only one of the cell's two interfaces is doped. An offset is the edge of GaAs less that of Ge. P was also tried as an interstitial, with DFT only where the potential put that near the lowest. Sites that replace different atoms are compared at the chemical potentials that the crystals Ge and GaAs set. It wasn't tried in place of Ga or As, where it may lie lower.", "dopant_density_in_1e14_per_cm2": 1.55, "segregation_energy_eV": {"from the interior of Ge": {"r2SCAN": -0.18, "HSE06": -0.17}}, "band_offset_shift_eV": {"r2SCAN": null, "HSE06": null}, "lowest_site_at_the_interface": {"relaxed_in": "r2SCAN", "place": "the second atomic layer of Ge", "sort": "in place of Ge", "height_over_the_boundary_A": -1.4, "neighbours": "1 Ga at 2.40 Å and 3 Ge at 2.43 to 2.47 Å", "replaces_atom": 73}, "band_offsets_eV": {"r2SCAN": {"clean": {"valence": -0.75, "conduction": -0.16}}, "HSE06": {"clean": {"valence": -0.8, "conduction": -0.23}}}, "at_a_lower_density_in_r2SCAN": {"dopant_density_in_1e14_per_cm2": 0.78, "segregation_energy_eV": {"from the interior of Ge": -0.22}, "band_offset_shift_eV": null, "neighbours_at_the_interface": "1 Ga at 2.41 Å and 3 Ge at 2.41 to 2.43 Å"}, "sites": [{"relaxed_in": "r2SCAN", "place": "the interior of Ge", "sort": "in place of Ge", "height_over_the_boundary_A": -15.6, "neighbours": "4 Ge at 2.45 Å", "replaces_atom": 33, "counts_as_the_interface": false, "energy_eV": {"r2SCAN": 0.18, "HSE06": 0.17}}, {"relaxed_in": "r2SCAN", "place": "the seventh atomic layer of Ge", "sort": "in place of Ge", "height_over_the_boundary_A": -8.5, "neighbours": "4 Ge at 2.45 Å", "replaces_atom": 53, "counts_as_the_interface": false, "energy_eV": {"r2SCAN": 0.17}}, {"relaxed_in": "r2SCAN", "place": "the third atomic layer of Ge", "sort": "in place of Ge", "height_over_the_boundary_A": -2.8, "neighbours": "4 Ge at 2.43 to 2.45 Å", "replaces_atom": 69, "counts_as_the_interface": true, "energy_eV": {"r2SCAN": 0.17}, "band_offset_shift_eV": {"r2SCAN": null}}, {"relaxed_in": "r2SCAN", "place": "the second atomic layer of Ge", "sort": "in place of Ge", "height_over_the_boundary_A": -1.4, "neighbours": "1 Ga at 2.40 Å and 3 Ge at 2.43 to 2.47 Å", "replaces_atom": 73, "counts_as_the_interface": true, "energy_eV": {"r2SCAN": 0.0, "HSE06": 0.0}, "band_offset_shift_eV": {"r2SCAN": null, "HSE06": null}}, {"relaxed_in": "r2SCAN", "place": "the first atomic layer of Ge", "sort": "in place of Ge", "height_over_the_boundary_A": 0.1, "neighbours": "2 Ge at 2.42 Å and 2 As at 2.48 to 2.49 Å", "replaces_atom": 79, "counts_as_the_interface": true, "energy_eV": {"r2SCAN": 0.47}, "band_offset_shift_eV": {"r2SCAN": null}}], "change_in_an_electrons_potential_energy": {"about": "In r²SCAN, with the dopant on that lowest site: the median over the other atoms in slices of 4 Å, against the deep atoms of Ge.", "height_over_the_boundary_A": [-25, -22, -18, -14, -10, -6, -2, 2, 6, 10, 14, 18, 22, 26, 28], "eV": [0.06, 0.05, 0.03, 0.0, -0.05, -0.15, -0.24, -0.11, -0.04, 0.0, 0.03, 0.05, 0.06, 0.07, 0.07]}, "why_null": ["For r²SCAN's shift, HSE06's shift, the lower density's shift and a shift in sites: the doped cell has a partly filled band or bent bands, so that the shift depends on where it's read."], "structures": {"about": "Cartesian positions in Å, both relaxed in r²SCAN. The doped one has the lowest site at the interface, and began from PET-MAD's relaxed structure. Atoms count from 1.", "cell": [[8.0271, 0.0, 0.0], [0.0, 8.0271, 0.0], [0.0, 0.0, 56.6825]], "boundary_z": 27.61, "clean": ["Ge 1.981 0.001 0.694", "Ge 5.995 4.014 0.694", "Ge 6.045 0.001 0.694", "Ge 2.031 4.014 0.694", "Ge 2.006 2.007 2.114", "Ge 6.020 6.021 2.114", "Ge 2.006 6.021 2.114", "Ge 6.020 2.007 2.114", "Ge 4.013 2.020 3.535", "Ge -0.001 6.034 3.535", "Ge 4.013 6.009 3.535", "Ge -0.001 1.995 3.535", "Ge -0.001 0.001 4.963", "Ge 4.013 4.015 4.963", "Ge 4.013 0.001 4.942", "Ge -0.001 4.015 4.942", "Ge 2.011 0.001 6.373", "Ge 6.024 4.015 6.373", "Ge 6.015 0.001 6.373", "Ge 2.001 4.015 6.373", "Ge 2.006 2.008 7.792", "Ge 6.020 6.022 7.792", "Ge 2.006 6.022 7.792", "Ge 6.020 2.008 7.792", "Ge 4.013 2.010 9.212", "Ge -0.001 6.024 9.212", "Ge 4.013 6.020 9.212", "Ge -0.001 2.007 9.212", "Ge -0.001 0.002 10.633", "Ge 4.013 4.015 10.633", "Ge 4.013 0.002 10.630", "Ge -0.001 4.015 10.630", "Ge 2.006 0.002 12.051", "Ge 6.020 4.015 12.051", "Ge 6.019 0.002 12.051", "Ge 2.005 4.015 12.052", "Ge 2.006 2.009 13.471", "Ge 6.019 6.022 13.471", "Ge 2.006 6.022 13.471", "Ge 6.019 2.009 13.471", "Ge 4.013 2.008 14.891", "Ge -0.001 6.021 14.891", "Ge 4.013 6.023 14.891", "Ge -0.001 2.009 14.891", "Ge -0.001 0.002 16.309", "Ge 4.013 4.015 16.309", "Ge 4.013 0.002 16.312", "Ge -0.001 4.015 16.312", "Ge 2.004 0.002 17.730", "Ge 6.017 4.015 17.730", "Ge 6.021 0.002 17.730", "Ge 2.008 4.015 17.730", "Ge 2.006 2.008 19.150", "Ge 6.019 6.022 19.150", "Ge 2.006 6.022 19.150", "Ge 6.019 2.008 19.150", "Ge 4.013 2.003 20.569", "Ge -0.001 6.017 20.569", "Ge 4.013 6.026 20.569", "Ge -0.001 2.013 20.569", "Ge -0.001 0.001 21.979", "Ge 4.013 4.015 21.979", "Ge 4.012 0.001 22.000", "Ge -0.001 4.015 22.000", "Ge 1.993 0.001 23.407", "Ge 6.007 4.014 23.407", "Ge 6.032 0.001 23.407", "Ge 2.018 4.014 23.407", "Ge 2.006 2.007 24.828", "Ge 6.019 6.021 24.828", "Ge 2.006 6.021 24.828", "Ge 6.019 2.007 24.828", "Ge 4.012 2.032 26.247", "Ge -0.001 6.046 26.247", "Ge 4.012 5.996 26.247", "Ge -0.001 1.982 26.247", "Ga -0.001 0.000 27.627", "Ga 4.013 4.014 27.627", "Ge 4.013 0.000 27.606", "Ge -0.001 4.014 27.606", "As 2.015 0.000 29.082", "As 6.029 4.013 29.082", "As 6.010 0.000 29.082", "As 1.997 4.013 29.082", "Ga 2.006 2.007 30.497", "Ga 6.020 6.020 30.497", "Ga 2.006 6.020 30.497", "Ga 6.019 2.006 30.497", "As 4.013 2.020 31.912", "As -0.001 6.034 31.912", "As 4.013 6.005 31.911", "As -0.001 1.992 31.912", "Ga -0.001 -0.001 33.339", "Ga 4.013 4.013 33.339", "Ga 4.013 -0.001 33.315", "Ga -0.001 4.013 33.315", "As 2.012 -0.001 34.741", "As 6.025 4.013 34.741", "As 6.014 -0.001 34.741", "As 2.001 4.013 34.741", "Ga 2.006 2.006 36.155", "Ga 6.020 6.019 36.155", "Ga 2.006 6.019 36.155", "Ga 6.020 2.006 36.155", "As 4.013 2.007 37.570", "As -0.001 6.021 37.570", "As 4.013 6.017 37.570", "As -0.001 2.004 37.570", "Ga 0.000 -0.001 38.985", "Ga 4.013 4.012 38.985", "Ga 4.013 -0.001 38.982", "Ga 0.000 4.012 38.982", "As 2.007 -0.001 40.398", "As 6.020 4.012 40.398", "As 6.019 -0.001 40.398", "As 2.006 4.012 40.398", "Ga 2.007 2.005 41.812", "Ga 6.020 6.019 41.812", "Ga 2.007 6.019 41.812", "Ga 6.020 2.005 41.812", "As 4.013 2.005 43.226", "As 0.000 6.018 43.226", "As 4.013 6.019 43.226", "As 0.000 2.006 43.226", "Ga 0.000 -0.001 44.639", "Ga 4.013 4.012 44.639", "Ga 4.013 -0.002 44.641", "Ga 0.000 4.012 44.641", "As 2.005 -0.001 46.054", "As 6.019 4.012 46.054", "As 6.022 -0.001 46.054", "As 2.008 4.012 46.054", "Ga 2.007 2.005 47.468", "Ga 6.020 6.019 47.468", "Ga 2.007 6.019 47.468", "Ga 6.020 2.005 47.468", "As 4.013 2.000 48.882", "As 0.000 6.014 48.882", "As 4.013 6.025 48.882", "As 0.000 2.011 48.882", "Ga 0.000 -0.001 50.284", "Ga 4.013 4.013 50.284", "Ga 4.013 -0.001 50.309", "Ga 0.000 4.013 50.309", "As 1.992 -0.001 51.712", "As 6.006 4.013 51.712", "As 6.034 -0.001 51.712", "As 2.021 4.013 51.712", "Ga 2.006 2.006 53.127", "Ga 6.020 6.020 53.127", "Ga 2.006 6.020 53.127", "Ga 6.020 2.006 53.127", "As 4.013 1.998 54.542", "As 0.000 6.011 54.542", "As 4.013 6.029 54.542", "As 0.000 2.016 54.542", "Ga 0.000 0.000 55.997", "Ga 4.013 4.014 55.997", "Ge 4.013 0.000 56.018", "Ge 0.000 4.014 56.018"], "doped": ["Ge 1.991 -0.018 0.694", "Ge 6.004 3.995 0.694", "Ge 6.055 -0.018 0.694", "Ge 2.041 3.995 0.694", "Ge 2.016 1.989 2.113", "Ge 6.029 6.003 2.113", "Ge 2.016 6.003 2.113", "Ge 6.029 1.990 2.113", "Ge 4.023 2.005 3.533", "Ge 0.009 6.018 3.533", "Ge 4.023 5.994 3.533", "Ge 0.009 1.980 3.533", "Ge 0.009 -0.013 4.961", "Ge 4.023 4.000 4.961", "Ge 4.023 -0.013 4.940", "Ge 0.009 4.000 4.940", "Ge 2.021 -0.010 6.369", "Ge 6.034 4.003 6.370", "Ge 6.024 -0.010 6.369", "Ge 2.011 4.004 6.370", "Ge 2.016 1.998 7.789", "Ge 6.029 6.012 7.789", "Ge 2.016 6.012 7.789", "Ge 6.029 1.998 7.789", "Ge 4.022 2.003 9.208", "Ge 0.009 6.018 9.208", "Ge 4.022 6.013 9.208", "Ge 0.009 1.999 9.208", "Ge 0.009 -0.004 10.630", "Ge 4.022 4.009 10.628", "Ge 4.022 -0.004 10.626", "Ge 0.009 4.010 10.624", "Ge 2.016 0.000 12.048", "Ge 6.030 4.013 12.044", "Ge 6.028 0.000 12.048", "Ge 2.014 4.013 12.044", "Ge 2.016 2.009 13.466", "Ge 6.029 6.020 13.465", "Ge 2.015 6.019 13.465", "Ge 6.029 2.009 13.466", "Ge 4.022 2.016 14.885", "Ge 0.009 6.022 14.885", "Ge 4.022 6.024 14.884", "Ge 0.009 2.011 14.885", "Ge 0.009 0.004 16.301", "Ge 4.022 4.023 16.310", "Ge 4.022 0.006 16.298", "Ge 0.009 4.018 16.307", "Ge 2.016 0.007 17.717", "Ge 6.031 4.025 17.730", "Ge 6.029 0.007 17.717", "Ge 2.014 4.025 17.730", "Ge 2.015 2.011 19.140", "Ge 6.035 6.037 19.147", "Ge 2.010 6.037 19.147", "Ge 6.030 2.011 19.140", "Ge 4.023 2.007 20.558", "Ge 0.009 6.043 20.579", "Ge 4.023 6.032 20.557", "Ge 0.009 2.019 20.557", "Ge 0.009 0.037 22.002", "Ge 4.023 4.019 21.965", "Ge 4.023 0.005 21.988", "Ge 0.009 4.017 21.983", "Ge 2.022 0.007 23.419", "Ge 6.013 4.036 23.390", "Ge 6.023 0.007 23.419", "Ge 2.033 4.036 23.390", "Ge 2.023 2.038 24.822", "Ge 6.034 6.018 24.828", "Ge 2.012 6.018 24.828", "Ge 6.023 2.038 24.823", "P 4.023 2.011 26.195", "Ge 0.010 6.025 26.252", "Ge 4.023 5.983 26.220", "Ge 0.009 1.958 26.285", "Ga 0.010 -0.041 27.656", "Ga 4.023 3.978 27.576", "Ge 4.023 0.002 27.626", "Ge 0.010 3.993 27.617", "As 1.997 -0.049 29.105", "As 6.021 3.941 29.062", "As 6.050 -0.050 29.105", "As 2.025 3.941 29.062", "Ga 2.008 1.949 30.516", "Ga 6.024 5.956 30.492", "Ga 2.022 5.956 30.492", "Ga 6.039 1.948 30.516", "As 4.024 1.968 31.916", "As 0.010 5.949 31.904", "As 4.023 5.951 31.909", "As 0.010 1.949 31.930", "Ga 0.010 -0.070 33.325", "Ga 4.024 3.960 33.347", "Ga 4.024 -0.056 33.319", "Ga 0.010 3.959 33.348", "As 2.018 -0.059 34.739", "As 6.029 3.957 34.757", "As 6.029 -0.059 34.739", "As 2.019 3.957 34.757", "Ga 2.020 1.947 36.162", "Ga 6.028 5.968 36.164", "Ga 2.019 5.968 36.164", "Ga 6.028 1.947 36.162", "As 4.024 1.949 37.579", "As 0.010 5.972 37.574", "As 4.024 5.971 37.579", "As 0.010 1.953 37.572", "Ga 0.010 -0.050 38.990", "Ga 4.024 3.961 38.988", "Ga 4.024 -0.052 38.996", "Ga 0.010 3.963 38.985", "As 2.015 -0.047 40.406", "As 6.031 3.967 40.401", "As 6.032 -0.047 40.406", "As 2.016 3.967 40.401", "Ga 2.016 1.962 41.817", "Ga 6.031 5.974 41.817", "Ga 2.016 5.974 41.817", "Ga 6.031 1.962 41.817", "As 4.024 1.965 43.230", "As 0.010 5.977 43.232", "As 4.024 5.979 43.230", "As 0.010 1.966 43.231", "Ga 0.010 -0.041 44.642", "Ga 4.024 3.973 44.643", "Ga 4.024 -0.040 44.644", "Ga 0.010 3.973 44.647", "As 2.015 -0.037 46.057", "As 6.028 3.977 46.058", "As 6.032 -0.037 46.057", "As 2.019 3.977 46.058", "Ga 2.017 1.971 47.471", "Ga 6.030 5.985 47.471", "Ga 2.017 5.985 47.471", "Ga 6.030 1.971 47.471", "As 4.023 1.969 48.885", "As 0.010 5.983 48.885", "As 4.023 5.994 48.885", "As 0.010 1.980 48.885", "Ga 0.010 -0.031 50.286", "Ga 4.023 3.983 50.286", "Ga 4.023 -0.031 50.311", "Ga 0.010 3.983 50.311", "As 2.002 -0.027 51.714", "As 6.016 3.986 51.714", "As 6.044 -0.027 51.714", "As 2.031 3.986 51.714", "Ga 2.016 1.981 53.127", "Ga 6.030 5.994 53.127", "Ga 2.016 5.994 53.127", "Ga 6.030 1.981 53.127", "As 4.023 1.975 54.542", "As 0.010 5.989 54.542", "As 4.023 6.007 54.542", "As 0.010 1.994 54.542", "Ga 0.009 -0.021 55.997", "Ga 4.023 3.992 55.997", "Ge 4.023 -0.021 56.018", "Ge 0.009 3.992 56.018"]}, "run_times": ["r²SCAN relaxation in our DFT code, 14 runs (160 atoms): 316 to 878 s each on 16 vCPUs (AMD EPYC, Intel Xeon).", "search of the dopant's sites with the learned potential PET-MAD (160 atoms): 293 s on 16 vCPUs (AMD EPYC).", "r²SCAN single point in our DFT code, 11 runs (160 atoms): 265 to 700 s each on 32 vCPUs (AMD EPYC).", "HSE06 single point in our DFT code, 6 runs (160 atoms): 139 to 208 s each on 32 vCPUs (AMD EPYC, Intel Xeon).", "r²SCAN single point in our DFT code, 6 runs (160 atoms): 95 to 191 s each on 16 vCPUs (AMD EPYC).", "r²SCAN relaxation in our DFT code, 3 runs (320 atoms): 435 to 596 s each on 32 vCPUs (AMD EPYC).", "r²SCAN single point in our DFT code, 3 runs (320 atoms): 755 to 917 s each on 60 vCPUs (Intel Xeon).", "r²SCAN band edges of a bulk crystal in our DFT code, 4 runs (2 atoms): 4 to 8 s each on 16 vCPUs (AMD EPYC).", "HSE06 band edges of a bulk crystal in our DFT code, 2 runs (2 atoms): 6 to 7 s each on 16 vCPUs (AMD EPYC)."]}